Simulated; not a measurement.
{"formula": "CaV2O2F8", "space_group": "C2/m", "property": "Seebeck coefficient against doping and temperature", "of": {"carriers": "holes"}, "method": {"name": "Boltzmann equation at a constant relaxation time, on HSE06's bands with spin–orbit coupling, as our own script fitted them to its levels and r²SCAN's", "program": "The DFT code and BoltzTraP2 26.3.1", "known_error": "In our only tests with gaps over 1 eV in r²SCAN, on three oxides and TiCoSb, whose gaps reach 2.2 eV, it fell short of all 14 measured coefficients, typically by a third."}, "notes": ["BoltzTraP2 interpolated the bands from 215 k-points that symmetry leaves distinct, and misses further points near the edges by about 2 meV.", "Each mass is that of one parabolic band with as many holes and the same conductivity or Seebeck coefficient.", "While one sign of carrier conducts, the coefficient depends on how the relaxation time changes with energy, and not on its length. The second set of values has scattering in proportion to the density of states, which in doped crystals missed measurements by more, nearly always falling short, and sometimes had the wrong sign.", "Doping only moves the Fermi level in the static crystal's bands, which is crude at 10²¹ per cm³. Phonon drag and polarons are left out, and whether the crystal can be so doped or so heated isn't calculated.", "The remaining notes are on the crystal's structure and ground state.", "In our tests on thirteen oxides of pentavalent V, the gap in r²SCAN was from 13% narrower than the measured one to 30% wider, and more often wider."], "caution": "Some of these results are doubtful; see the notes after them.", "values": {"net_doping_per_cm3": [1e+18, 1e+19, 1e+20, 1e+21], "seebeck_coefficient_microvolt_per_K": {"300 K": [749, 550, 352, 159], "600 K": [817, 619, 421, 224], "900 K": [852, 654, 456, 258]}, "seebeck_coefficient_with_scattering_by_density_of_states_microvolt_per_K": {"300 K": [717, 519, 320, 121], "600 K": [780, 582, 384, 187], "900 K": [825, 627, 429, 232]}, "seebeck_coefficient_by_axis_microvolt_per_K": {"best conducting": {"300 K": [749, 550, 352, 158], "600 K": [813, 615, 417, 220], "900 K": [848, 650, 451, 253]}, "second": {"300 K": [739, 540, 342, 148], "600 K": [809, 611, 412, 217], "900 K": [848, 649, 451, 254]}, "third": {"300 K": [996, 798, 599, 384], "600 K": [942, 744, 545, 336], "900 K": [929, 731, 532, 329]}}, "conductivity_over_relaxation_time_1e18_per_ohm_m_s": {"300 K": [0.0073, 0.073, 0.73, 6.8], "600 K": [0.0052, 0.052, 0.52, 4.9], "900 K": [0.0039, 0.039, 0.39, 3.7]}, "conductivity_over_relaxation_time_by_axis_1e18_per_ohm_m_s": {"best conducting": {"300 K": [0.017, 0.17, 1.7, 16], "600 K": [0.012, 0.12, 1.2, 11], "900 K": [0.0088, 0.088, 0.88, 8.3]}, "second": {"300 K": [0.0045, 0.045, 0.45, 4.0], "600 K": [0.003, 0.03, 0.3, 2.7], "900 K": [0.0022, 0.022, 0.21, 2.0]}, "third": {"300 K": [0.00018, 0.0018, 0.019, 0.27], "600 K": [0.00057, 0.0057, 0.058, 0.64], "900 K": [0.00068, 0.0068, 0.068, 0.7]}}, "fermi_level_below_the_valence_band_top_eV": {"300 K": [-0.17, -0.11, -0.05, 0.02], "600 K": [-0.4, -0.28, -0.16, -0.03], "900 K": [-0.64, -0.46, -0.28, -0.1]}, "conductivity_mass_in_electron_masses": {"300 K": [3.8, 3.8, 3.9, 4.2], "600 K": [5.4, 5.4, 5.4, 5.8], "900 K": [7.2, 7.2, 7.3, 7.7]}, "seebeck_mass_in_electron_masses": {"300 K": [7.2, 7.2, 7.2, 6.6], "600 K": [6.1, 6.1, 6.1, 5.9], "900 K": [5.4, 5.4, 5.4, 5.2]}, "highest_power_factor_over_relaxation_time_1e10_W_per_m_K2_s": {"300 K": 17, "600 K": 24, "900 K": 24}, "doping_at_that_power_factor_per_cm3": {"300 K": 8e+20, "600 K": 1e+21, "900 K": 1e+21}, "seebeck_coefficient_at_that_power_factor_microvolt_per_K": {"300 K": 174, "600 K": 224, "900 K": 258}, "gap_of_these_bands_eV": 5.24}, "structure": {"cell": {"a": 7.203, "b": 7.286, "c": 7.346, "beta": 114.72}, "sites": [["Ca", "2a", 0, 0, 0], ["V", "4i", 0.3471, 0, 0.7496], ["O", "4i", 0.3286, 0, 0.5317], ["F", "4i", 0.0877, 0, 0.7233], ["F", "4i", 0.3722, 0, 0.0897], ["F", "8j", 0.1428, 0.2565, 0.1939]], "relaxed_in": "r²SCAN+rVV10", "starting_structure": "a guess, made by putting other elements into another crystal's structure, and relaxing or resizing it with learned potentials"}, "ground_state": {"method": "r²SCAN+rVV10", "program": "dft", "energy_above_hull_meV_per_atom": 0, "magnetic_order": "none"}, "notes_on_the_results": {"notes": ["The bands are r²SCAN's, corrected by a fit to HSE06's own levels at 42 k-points. Near the edges the fit misses a point that is left out of it by about 3 meV, on average.", "The bands have a gap of 5.24 eV, against a gap of 3.63 eV in r²SCAN with spin–orbit coupling.", "Within 0.3 eV of their top, the valence bands have maxima at the zone-boundary point k = (0.5, 0.5, −0.5) (one valley), at a point near k = (0.47, 0, −0.17) (2 valleys, 0.11 eV lower) and at the zone-boundary point k = (0.5, 0.5, −0.5) (2 valleys, 0.29 eV lower). Here k is in the reciprocal axes of the conventional cell. Valleys with a barrier of under 15 meV between them count as one.", "The values without an axis are for grains of all orientations side by side. In so low a symmetry the axes are the conductivity's principal ones, which are found anew at each doping and temperature. It can conduct under 5% as well along the third as it does at best, so the coefficient there is of little use.", "The highest power factor is sought among the dopings of 10¹⁷ to 10²¹ per cm³ that give the coefficient the carriers' own sign, and leave the Fermi level within 0.5 eV of the gap. At 600 and 900 K it is still rising at one of those limits."]}, "run_times": {"this_property": ["r²SCAN single point, 2 runs (13 atoms): 9 s (75 k-points) and 18 s (243 k-points) on 4 vCPUs (AMD EPYC).", "r²SCAN single point with band energies (13 atoms, 75 k-points, bands at 109 k-points): 9 s on 16 vCPUs (AMD EPYC).", "r²SCAN single point with band energies (13 atoms, 75 k-points, bands at 53 k-points): 15 s on 4 vCPUs (AMD EPYC).", "r²SCAN+SOC single point with band energies, 5 runs (13 atoms, 75 k-points): from 10 s (bands at 12 k-points) to 21 s (bands at 77 k-points) on 16 vCPUs (AMD EPYC), summing to 84 s.", "Gaussian-process model of a hybrid's correction to the bands, 3 runs: 1 to 2 s each on 4 vCPUs (AMD EPYC), summing to 4 s.", "HSE06+SOC single point with band energies, 2 runs (13 atoms, 30 k-points, light settings): 49 s (bands at 12 k-points) and 76 s (bands at 18 k-points) on 16 vCPUs (AMD EPYC).", "BoltzTraP2, band interpolation and Boltzmann transport (13 atoms, 11 bands, 215 irreducible k-points): 4 s on 4 vCPUs (AMD EPYC).", "BoltzTraP2, band interpolation and search for valleys (13 atoms, 11 bands, 215 irreducible k-points): 2 s on 4 vCPUs (AMD EPYC).", "Together these used 62 vCPU-minutes."]}}